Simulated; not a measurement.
{"formula": "SrZnAl3", "space_group": "I-4m2", "property": "relaxed structure and formation energy", "method": {"name": "r²SCAN", "program": "dft", "known_error": "On alloys and other crystals with few anions or none in our tests, it missed measured formation enthalpies by 0.05 eV per atom and volumes by 1.5% on average. Its competing phases and elements may have used any of our builds. Put on one zero, their energies agreed within 0.13 meV per atom in nine of ten, but about one magnetic run in fifty ended in another state."}, "notes": ["A learned potential took the relaxation's first steps, and DFT finished it. No distortion of lower symmetry was looked for, except any that an order of spins or orbitals brings, so the crystal may be unstable against one.", "The hull is built from a list of measured and predicted phases of these elements, in the same method. Most of those were relaxed by a learned potential and then loosely by DFT, which in a few left the potential's cell as it was.", "The states at the Fermi level are averaged over about 0.1 eV.", "A label such as Al1 counts that element's sites, in the structure's order.", "The formation energy is relative to fcc Sr (ferromagnetic in r²SCAN, unlike the real metal; the moments lower that metal by about 8 meV per Sr atom), hcp Zn and fcc Al."], "values": {"formation_energy_eV_per_atom": -0.271, "energy_above_hull_meV_per_atom": 45, "cohesive_energy_eV_per_atom": 3.08, "band_gap_eV": 0.0, "states_at_fermi_level_per_eV_per_atom": 0.23, "unenhanced_sommerfeld_coefficient_mJ_per_K2_per_mol_of_atoms": 0.54, "density_g_per_cm3": 3.62, "volume_Å3_per_atom": 21.48, "magnetic_order": "none", "dimensions_of_bonding": 3, "is_polar": false, "nearest_neighbours_Å": {"Al–Al": 2.64, "Zn–Al": 2.65, "Sr–Al": 3.35}, "neighbours": {"Sr": "12 Al (8 at 3.35 and 4 at 3.57 Å) and 4 Zn at 3.57 Å", "Zn": "8 Al (4 at 2.65 and 4 at 3.08 Å) and 4 Sr at 3.57 Å [distorted cuboctahedron]", "Al1": "4 Al at 2.65 Å, 4 Zn at 3.08 Å and 4 Sr at 3.57 Å [distorted cuboctahedron]", "Al2": "3 Al (1 at 2.64 and 2 at 2.65 Å), 2 Zn at 2.65 Å and 4 Sr at 3.35 Å"}, "lowest_mixture_of_other_formulas": [{"formula": "SrAl4", "space_group": "I4/mmm", "share_of_atoms": 0.5, "formation_energy_eV_per_atom": -0.26, "structure_is_from": "the Materials Project"}, {"formula": "SrZn2Al2", "space_group": "I4/mmm", "share_of_atoms": 0.5, "formation_energy_eV_per_atom": -0.329, "structure_is_by_analogy": true}], "energy_above_that_mixture_meV_per_atom": 24}, "structure": {"cell": {"a": 4.353, "c": 11.336}, "sites": [["Sr", "2a", 0, 0, 0], ["Zn", "2c", 0, 0.5, 0.25], ["Al", "2d", 0, 0.5, 0.75], ["Al", "4e", 0, 0, 0.3836]], "relaxed_in": "r²SCAN", "before_relaxation": {"source": "a calculated one from the Alexandria database", "space_group": "I-4m2", "cell": {"a": 4.385, "c": 11.33}, "sites": [["Sr", "2a", 0, 0, 0], ["Zn", "2c", 0, 0.5, 0.25], ["Al", "2d", 0, 0.5, 0.75], ["Al", "4e", 0, 0, 0.3839]]}}, "notes_on_the_results": {"notes": ["The crystal lies 45 meV per atom above another structure of this formula, one built by analogy with a form of SrZnIn₃, in space group I4mm. That structure has a formation energy of −0.316 eV per atom and 21.0 Å³ per atom, and is listed with 5 atoms in its primitive cell. On its own mesh of k-points, that structure's gap is zero in r²SCAN.", "No moments survive from a start with parallel spins."]}, "run_times": {"relaxation_and_ground_state": ["The learned potential PET-MAD, first guess at the structure, which DFT may not use (5 atoms): 13 s on 4 vCPUs (Intel Xeon).", "r²SCAN single point, 4 runs (5 atoms): from 6 s (75 k-points, spin-polarised) to 12 s (864 k-points) on 4 vCPUs (Intel Xeon), summing to 36 s.", "r²SCAN relaxation, 2 runs (5 atoms): 12 s (400 k-points, 6 steps) and 18 s (864 k-points, 5 steps) on 4 vCPUs (Intel Xeon).", "r²SCAN single point with band energies (5 atoms, 400 k-points, bands at 184 k-points): 16 s on 4 vCPUs (Intel Xeon).", "Together these used 6.3 vCPU-minutes."]}}